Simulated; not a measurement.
{"formula": "Bi4MnTe7", "space_group": "C2/m", "property": "magnetic ground state among collinear orders", "method": {"name": "r²SCAN+rVV10", "program": "dft", "known_error": "On insulators without a U in our tests, it told rightly whether a magnet has a net moment or is an antiferromagnet in 124 of 135, missed measured ordered moments by 0.4 μB on average, and gave an order to 9 of 22 that really have none. Its competing phases and elements may have used one too. Put on one zero, their energies agreed within 0.13 meV per atom in nine of ten, but about one magnetic run in fifty ended in another state."}, "notes": ["The moments are spins alone, and a site's is that within a sphere whose radius is about 0.4 of its atom's shortest bond.", "A label such as Te2 counts that element's sites, in the structure's order.", "The values with spin–orbit coupling rest on a further run, with no atom moved and the spins started along c. All the others leave it out.", "The ground state's band edges weren't searched for again with spin–orbit coupling, so its gap with that may be too wide. The ground state's two gaps alone don't show whether spin–orbit coupling has inverted the bands.", "Without spin–orbit coupling, the gap in r²SCAN+rVV10 of a compound of Pb, Bi or Po can be far wider than the real one, as it is in PbTe and Bi₂Te₃.", "With spin–orbit coupling a gap in r²SCAN+rVV10 is usually too narrow, unless the bands are inverted, so it needn't be nearer the real one than the gap without."], "caution": "Some of these results are doubtful; see the notes after them.", "values": {"magnetic_order": "antiferromagnetic", "kind_of_order_is_decided_in_this_method": true, "net_moment_μB_per_formula_unit": 0.0, "site_moments_μB": {"Mn": [4.4, -4.4], "Te2": [0.03, -0.03]}, "with_spin_orbit": {"sizes_of_spin_moments_μB": {"Mn": 4.38}}, "without_it_on_the_same_k_points": {"sizes_of_spin_moments_μB": {"Mn": 4.39}}, "list_of_orders": [{"order": "the ground state's order (spins opposed in none of the Mn–Mn pairs at 4.37 Å, all at 7.49 Å and all at 13.32 Å)", "energy_meV_per_magnetic_atom": -17.6}, {"order": "spins opposed in none of the Mn–Mn pairs at 4.37 Å, all at 7.49 Å and none at 13.32 Å", "energy_meV_per_magnetic_atom": -17.5}, {"order": "spins opposed in all of the Mn–Mn pairs at 4.37 Å, half at 7.49 Å and none at 13.32 Å", "energy_meV_per_magnetic_atom": -13.7}, {"order": "spins opposed in all of the Mn–Mn pairs at 4.37 Å, half at 7.49 Å and all at 13.32 Å", "energy_meV_per_magnetic_atom": -12.6}, {"order": "parallel spins", "energy_meV_per_magnetic_atom": 0}]}, "structure": {"cell": {"a": 14.332, "b": 4.37, "c": 13.321, "beta": 105.26}, "sites": [["Bi", "4i", 0.1246, 0, 0.4314], ["Bi", "4i", 0.323, 0, 0.1575], ["Mn", "2a", 0, 0, 0], ["Te", "2d", 0, 0.5, 0.5], ["Te", "4i", 0.0244, 0, 0.7993], ["Te", "4i", 0.26, 0, 0.6491], ["Te", "4i", 0.3515, 0, 0.9464]], "relaxed_in": "r²SCAN+rVV10", "starting_structure": "a guess, made by putting other elements into another crystal's structure, and relaxing or resizing it with learned potentials"}, "ground_state": {"method": "r²SCAN+rVV10", "program": "dft", "energy_above_hull_meV_per_atom": 40}, "notes_on_the_results": {"notes": ["By their coarse meshes of k-points, the list's energies can be several meV off.", "Spins are parallel out to 4.37 Å, and opposed in all of the Mn–Mn pairs at 7.49 Å and in none at 8.74 Å.", "This is the lowest state found from six collinear starts. The list's distances and energies, per Mn, are from rougher runs with fewer k-points, on the structure relaxed from parallel spins. With the full k-points, and relaxed only where that promised a gain, this state lies 17.9 meV per Mn below parallel spins. Relaxing this order promised next to no gain, so its structure is the one to which the parallel start relaxed. The list leaves out further states, from −0.3 up.", "By our own fit to the orders' energies, the couplings compete. So a non-collinear order, which this search leaves out, may be lower."]}}